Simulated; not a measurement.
{"property": "hyperfine couplings of a paramagnetic defect, as ESR and ENDOR would see them", "host": "wurtzite GaN", "formula": "GaN", "defect": "a vacancy of Ga", "symbol": "v_Ga", "charge": 0, "spin_S": "3/2", "method": "Every coupling is calculated by DFT, and not measured, in the plane-wave PAW program VASP 6.6.1 (a patched build), with the tensors as in Szász, Hornos, Marsman and Gali (Phys. Rev. B 88, 075202). Each is under its method's name: the screened hybrid HSE06; DD-PBE0, an unscreened hybrid with a share of 1/ε∞ = 0.184 of exact exchange (with ε∞ from r²SCAN in our DFT code); the meta-GGA r²SCAN; or the GGA PBEsol. With less exact exchange a trapped carrier tends to spread further. The cell has 156 sites, on r²SCAN's lattice from our DFT code, with the Γ point alone, a cutoff of 405 eV and the PAW files Ga_d_GW and N. The starting structure and the spin came from an earlier search over sites, shapes and spins, in r²SCAN and HSE06 in our DFT code. HSE06 relaxed it at that spin, aiming at forces under 0.05 eV/Å. Each method was then made self-consistent at that one structure and spin, from HSE06's orbitals. To show the one k-point's error, which is probably smaller in the hybrids, PBEsol was also run on a 2×2×2 Monkhorst–Pack mesh. The contact term includes VASP's perturbative term for the core's polarisation at N, which VASP finds with a GGA's potential in every method. It leaves out the frozen core's polarisation at Ga. No zero-field splitting is given, since this method can't give one for spins on heavier atoms or on separate anions. The calculation is scalar-relativistic, with no spin–orbit coupling, and so has no g shift and no orbital term. It has no vibrations either. Nuclear spins, moments and abundances are from EasySpin's table, after Stone (IAEA INDC(NDS)-0658 and 0650).", "lab_check": "For nuclei other than transition-metal guests' own, the method passed its check against 73 measured couplings of 45 centres: HSE06's median error in a coupling's size was 7%, with 65 within 30%. DD-PBE0's was 7%, r²SCAN's 10% and PBEsol's 19%. HSE06's median error in 16 measured quadrupole couplings' sizes was 8%, and 58 of 71 centres had the point group of their source's model. Signs weren't checked, and many of the measured values were read from abstracts or from others' tables. Another 8 measured centres have no finished calculation.", "known_error": "In tests in HSE06 on a few centres, the largest coupling of the atom with the most spin changed by up to 7% in a cell twice as large (5 centres, in SiC, AlN, Si₃N₄ and HfO₂), by up to 3% with a higher cutoff and finer grids (9 centres), and by under 1% when relaxed further (10). In the first two of those tests, weaker couplings changed by up to 11% and 6%. All of those were at the Γ point. For five more centres in smaller cells of InGaZnO₄, In₂O₃ and ZnO, three of them at a mean-value point, the higher cutoff and finer grids changed none by over 4%. In narrower gaps the spin reaches further, and the errors are larger: for Se⁺ in Si, in PBEsol, 512 sites on a mesh changed the nearest Si's coupling by about 20%, and a weaker one by over a factor of two. Each PAW file was tested on a few small radicals or free ions, against all-electron X2C in PySCF in the same functional, with the coupling's operator by our own code. Each isotope below has VASP's error in a for the worst test with s-like spin, and for the worst with pure p or d spin, whose a comes from polarisation alone, where there was such a test. Those errors are percentages of the all-electron HSE06 value, and a positive one lies on the side away from zero. With p or d spin, much of r²SCAN's and PBEsol's difference from HSE06 in a is this error in the core's treatment, so b and the atoms' spins compare the functionals more fairly. The field gradients weren't tested in that way. Quadrupole couplings of B, Zn, Ga, Ge and In may be somewhat off. Searching 61 defects again, with three times the random moves, found a lower state at 7 of their 183 stable charges (4%).", "definitions": "Couplings are for H = S·A·I, with the state's whole spin S, and include the sign of the isotope's magnetic moment. The isotropic part a is the contact term. The axial part b is half of the dipolar principal value of largest size, so an axial tensor has a + 2b along its axis and a − b across it. At g = 2, 28.0 MHz splits a line by 1 mT. Vzz is the electric field gradient's principal value of largest size, and η is |Vxx − Vyy|/|Vzz|. In the methods other than HSE06, b and Vzz are from the principal values whose axes lie nearest to HSE06's. An atom's spin is the net spin, in electrons, of all the space that is nearer to it than to any other atom, so a vacancy's is shared among its neighbours. The parts by angular momentum are those within its PAW sphere, which misses much of a diffuse orbital and can take in some of a neighbour's. Places are in Å from the defect's middle. They and the axes are in the Cartesian frame of the primitive cell below. A small v is a vacancy.", "notes": ["Another state, with Sz = 1/2, was relaxed too, and in HSE06 lies 0.06 eV above this one. That one has opposed spins, and so is a mixture of spin states, whose own energies usually lie further apart."], "structure_in_HSE06": {"in_words": "A 4-fold site of Ga is empty.", "atoms_as_element_x_y_z_spin": ["N 0.00 0.00 2.13 0.63", "N 0.00 2.02 -0.70 0.69", "N -1.75 -1.01 -0.70 0.69", "N 1.76 -1.01 -0.70 0.69"]}, "spin_on_all_atoms_by_element": {"HSE06": {"Ga": -0.06, "N": 3.06}, "DD-PBE0": {"Ga": -0.04, "N": 3.04}, "r²SCAN": {"Ga": -0.06, "N": 3.06}, "PBEsol": {"Ga": 0.01, "N": 2.99}, "PBEsol on the mesh": {"Ga": 0.02, "N": 2.98}}, "isotopes": {"¹⁴N": {"I": "1", "γ/2π_MHz/T": 3.078, "Q_barn": 0.02044, "natural_abundance_percent": 99.632, "tests_on_radicals": {"with s-like spin": {"all_electron_a_in_HSE06_MHz": 127, "VASP's_error_percent": {"HSE06": 2, "r²SCAN": 13, "PBEsol": 5}}, "with pure p spin": {"all_electron_a_in_HSE06_MHz": 26.2, "VASP's_error_percent": {"HSE06": 6, "r²SCAN": 67, "PBEsol": 22}}, "VASP's_error_in_b_in_HSE06_percent": 3}}, "⁶⁹Ga": {"I": "3/2", "γ/2π_MHz/T": 10.248, "Q_barn": 0.171, "natural_abundance_percent": 60.108, "tests_on_radicals": {"with s-like spin": {"all_electron_a_in_HSE06_MHz": 1783, "VASP's_error_percent": {"HSE06": -1, "r²SCAN": -3, "PBEsol": 0}}, "with pure p spin": {"all_electron_a_in_HSE06_MHz": -310, "VASP's_error_percent": {"HSE06": 22, "r²SCAN": 31, "PBEsol": 5}}, "VASP's_error_in_b_in_HSE06_percent": -2}}}, "about_the_shells": "No symmetry was imposed on the runs. The approximate point group has those of the crystal's operations that keep the nearby atoms within 0.07 Å (0.2 Å in a flexible network, if its bonds match), and the main spins and their couplings within 15%, in HSE06 or on a mesh if one was run. Spins and tensors are averaged over it, since the supercell and its k-point often have less symmetry than the defect. Where they split like nuclei by more than that, the group found is too low. A shell is the nuclei of one element that lie about as far from the defect's middle and whose principal values match within about 5% of the largest, by symmetry or by chance. Its values are their mean, and its place, neighbours and axis are those of one of them. Only the defect's own atoms, those with the most spin and the most strongly coupled are given, and none that lies nearly as close to the defect's image in the next cell. The values are for one frozen structure, whose spin can be gathered on fewer atoms than ESR finds. A real centre that hops or tunnels between like distortions shows their average, and one on another of the host's sites may differ.", "approximate_point_group": "C3v", "shells": [{"nucleus": "¹⁴N", "count": 4, "role": "the one with the most spin in HSE06", "place_Å": "1.76 -1.01 -0.70", "neighbours": "3 Ga at 1.92 Å", "spin_on_each_atom": {"HSE06": 0.677, "DD-PBE0": 0.662, "r²SCAN": 0.654, "PBEsol": 0.583, "PBEsol on the mesh": 0.592}, "spin_in_its_sphere_in_HSE06": {"s": 0.022, "p": 0.445}, "isotropic_a_MHz": {"HSE06": 12.7, "DD-PBE0": 11.5, "r²SCAN": 18.1, "PBEsol": 8.59, "PBEsol on the mesh": 8.81}, "core's_part_of_a_in_HSE06_MHz": -10.8, "axial_b_MHz": {"HSE06": 10.5, "DD-PBE0": 10.2, "r²SCAN": 10.2, "PBEsol": 8.66, "PBEsol on the mesh": 8.85}, "principal_values_in_HSE06_MHz": [33.6, 2.23, 2.21], "axis_of_b_in_HSE06": "0.82 -0.47 -0.33", "quadrupole_coupling_eQVzz/h_MHz": {"HSE06": 3.0, "DD-PBE0": 2.86, "r²SCAN": 2.74, "PBEsol": 2.02, "PBEsol on the mesh": 2.12}, "η_in_HSE06": 0.03}, {"nucleus": "⁶⁹Ga", "count": 6, "place_Å": "3.20 0.02 0.02", "from_the_nearest_atom_with_the_most_spin_Å": 1.92, "neighbours": "4 N at 1.92 to 1.96 Å", "spin_on_each_atom": {"HSE06": -0.005, "DD-PBE0": -0.004, "r²SCAN": -0.005, "PBEsol": 0.0, "PBEsol on the mesh": 0.0}, "spin_in_its_sphere_in_HSE06": {"s": -0.005, "p": -0.008, "d": 0.008}, "isotropic_a_MHz": {"HSE06": -30.8, "DD-PBE0": -29.5, "r²SCAN": -31.9, "PBEsol": -26.3, "PBEsol on the mesh": -25.3}, "axial_b_MHz": {"HSE06": -0.37, "DD-PBE0": -0.45, "r²SCAN": -0.37, "PBEsol": -0.7, "PBEsol on the mesh": -0.68}, "principal_values_in_HSE06_MHz": [-31.5, -30.8, -30.0], "quadrupole_coupling_eQVzz/h_MHz": {"HSE06": 8.07, "DD-PBE0": 8.18, "r²SCAN": 8.29, "PBEsol": 8.87, "PBEsol on the mesh": 8.77}, "η_in_HSE06": 0.81}, {"nucleus": "⁶⁹Ga", "count": 3, "place_Å": "1.58 -0.91 -2.61", "from_the_nearest_atom_with_the_most_spin_Å": 1.92, "neighbours": "4 N at 1.92 to 1.95 Å", "spin_on_each_atom": {"HSE06": -0.003, "DD-PBE0": -0.002, "r²SCAN": -0.004, "PBEsol": 0.001, "PBEsol on the mesh": 0.001}, "spin_in_its_sphere_in_HSE06": {"s": -0.005, "p": -0.008, "d": 0.009}, "isotropic_a_MHz": {"HSE06": -29.4, "DD-PBE0": -28.3, "r²SCAN": -31.0, "PBEsol": -25.8, "PBEsol on the mesh": -25.6}, "axial_b_MHz": {"HSE06": 0.99, "DD-PBE0": 1.01, "r²SCAN": 0.96, "PBEsol": 1.11, "PBEsol on the mesh": 1.1}, "principal_values_in_HSE06_MHz": [-30.6, -30.2, -27.4], "axis_of_b_in_HSE06": "0.63 -0.36 0.69", "quadrupole_coupling_eQVzz/h_MHz": {"HSE06": -6.99, "DD-PBE0": -7.05, "r²SCAN": -6.99, "PBEsol": -7.58, "PBEsol on the mesh": -7.51}, "η_in_HSE06": 0.57}, {"nucleus": "⁶⁹Ga", "count": 3, "place_Å": "1.61 -0.93 2.58", "from_the_nearest_atom_with_the_most_spin_Å": 1.91, "neighbours": "4 N at 1.91 to 1.97 Å", "spin_on_each_atom": {"HSE06": -0.005, "DD-PBE0": -0.004, "r²SCAN": -0.005, "PBEsol": 0.0, "PBEsol on the mesh": 0.0}, "spin_in_its_sphere_in_HSE06": {"s": -0.005, "p": -0.008, "d": 0.007}, "isotropic_a_MHz": {"HSE06": -27.3, "DD-PBE0": -26.2, "r²SCAN": -28.5, "PBEsol": -23.8, "PBEsol on the mesh": -23.6}, "axial_b_MHz": {"HSE06": 0.37, "DD-PBE0": 0.39, "r²SCAN": 0.24, "PBEsol": 0.23, "PBEsol on the mesh": 0.43}, "principal_values_in_HSE06_MHz": [-28.0, -27.4, -26.6], "axis_of_b_in_HSE06": "0.84 -0.48 -0.26", "quadrupole_coupling_eQVzz/h_MHz": {"HSE06": 10.2, "DD-PBE0": 10.3, "r²SCAN": 10.5, "PBEsol": 10.8, "PBEsol on the mesh": 10.8}, "η_in_HSE06": 0.56}, {"nucleus": "⁶⁹Ga", "count": 1, "place_Å": "0.00 0.00 -5.20", "from_the_nearest_atom_with_the_most_spin_Å": 4.93, "neighbours": "4 N at 1.94 to 1.96 Å", "spin_on_each_atom": {"HSE06": -0.001, "DD-PBE0": -0.001, "r²SCAN": -0.001, "PBEsol": -0.001, "PBEsol on the mesh": -0.001}, "spin_in_its_sphere_in_HSE06": {"p": -0.001}, "isotropic_a_MHz": {"HSE06": -2.89, "DD-PBE0": -2.81, "r²SCAN": -3.4, "PBEsol": -3.25, "PBEsol on the mesh": -3.64}, "axial_b_MHz": {"HSE06": -0.05, "DD-PBE0": -0.05, "r²SCAN": -0.07, "PBEsol": -0.07, "PBEsol on the mesh": -0.05}, "principal_values_in_HSE06_MHz": [-3.0, -2.83, -2.83], "axis_of_b_in_HSE06": "0.00 0.00 1.00", "quadrupole_coupling_eQVzz/h_MHz": {"HSE06": 4.14, "DD-PBE0": 4.03, "r²SCAN": 3.94, "PBEsol": 3.24, "PBEsol on the mesh": 3.44}, "η_in_HSE06": 0.0}, {"nucleus": "⁶⁹Ga", "count": 6, "place_Å": "1.59 2.76 5.18", "from_the_nearest_atom_with_the_most_spin_Å": 4.41, "neighbours": "4 N at 1.94 to 1.95 Å", "spin_on_each_atom": {"HSE06": 0.0, "DD-PBE0": 0.001, "r²SCAN": 0.001, "PBEsol": 0.001, "PBEsol on the mesh": 0.001}, "isotropic_a_MHz": {"HSE06": -2.51, "DD-PBE0": -2.49, "r²SCAN": -2.97, "PBEsol": -2.6, "PBEsol on the mesh": -1.57}, "axial_b_MHz": {"HSE06": 0.2, "DD-PBE0": 0.22, "r²SCAN": 0.23, "PBEsol": 0.28, "PBEsol on the mesh": 0.27}, "principal_values_in_HSE06_MHz": [-2.75, -2.66, -2.11], "axis_of_b_in_HSE06": "0.83 0.46 0.30", "quadrupole_coupling_eQVzz/h_MHz": {"HSE06": 2.27, "DD-PBE0": 2.23, "r²SCAN": 2.29, "PBEsol": 2.2, "PBEsol on the mesh": 2.24}, "η_in_HSE06": 0.41}, {"nucleus": "⁶⁹Ga", "count": 3, "place_Å": "-4.77 -2.75 0.00", "from_the_nearest_atom_with_the_most_spin_Å": 3.56, "neighbours": "4 N at 1.95 to 1.96 Å", "spin_on_each_atom": {"HSE06": -0.001, "DD-PBE0": -0.001, "r²SCAN": -0.001, "PBEsol": -0.001, "PBEsol on the mesh": -0.001}, "spin_in_its_sphere_in_HSE06": {"p": -0.001}, "isotropic_a_MHz": {"HSE06": -2.38, "DD-PBE0": -2.52, "r²SCAN": -3.25, "PBEsol": -3.79, "PBEsol on the mesh": -3.52}, "axial_b_MHz": {"HSE06": 0.17, "DD-PBE0": 0.17, "r²SCAN": 0.19, "PBEsol": 0.2, "PBEsol on the mesh": 0.2}, "principal_values_in_HSE06_MHz": [-2.59, -2.49, -2.04], "axis_of_b_in_HSE06": "0.86 0.50 -0.11", "quadrupole_coupling_eQVzz/h_MHz": {"HSE06": 2.44, "DD-PBE0": 2.38, "r²SCAN": 2.34, "PBEsol": 2.05, "PBEsol on the mesh": 2.2}, "η_in_HSE06": 0.59}, {"nucleus": "¹⁴N", "count": 9, "place_Å": "4.78 -0.92 -0.64", "from_the_nearest_atom_with_the_most_spin_Å": 3.03, "neighbours": "4 Ga at 1.94 to 1.96 Å", "spin_on_each_atom": {"HSE06": 0.031, "DD-PBE0": 0.033, "r²SCAN": 0.036, "PBEsol": 0.044, "PBEsol on the mesh": 0.042}, "spin_in_its_sphere_in_HSE06": {"s": 0.001, "p": 0.023}, "isotropic_a_MHz": {"HSE06": 0.84, "DD-PBE0": 0.81, "r²SCAN": 1.14, "PBEsol": 0.88, "PBEsol on the mesh": 1.07}, "core's_part_of_a_in_HSE06_MHz": -0.58, "axial_b_MHz": {"HSE06": 0.61, "DD-PBE0": 0.65, "r²SCAN": 0.7, "PBEsol": 0.77, "PBEsol on the mesh": 0.74}, "principal_values_in_HSE06_MHz": [2.06, 0.23, 0.22], "axis_of_b_in_HSE06": "0.99 -0.14 -0.08", "quadrupole_coupling_eQVzz/h_MHz": {"HSE06": 0.07, "DD-PBE0": 0.09, "r²SCAN": 0.1, "PBEsol": 0.15, "PBEsol on the mesh": 0.13}}], "agreement_between_methods": {"about": "Each is against HSE06. The overlap is 1 − Σ|s − s′|/Σ(|s| + |s′|) over all atoms, and is 1 where their spins are the same. The counts and the mean are over the shells above that have a principal value of 5 MHz or more in HSE06, and the mean is of the changes' sizes, in the principal value whose axis lies nearest to that of HSE06's largest.", "DD-PBE0": {"overlap_of_the_atoms'_spins": 0.98, "shells_with_the_same_sign_of_a": "4 of 4", "same_strongest_shell": true, "mean_change_in_the_largest_principal_value_percent": 4}, "r²SCAN": {"overlap_of_the_atoms'_spins": 0.97, "shells_with_the_same_sign_of_a": "4 of 4", "same_strongest_shell": true, "mean_change_in_the_largest_principal_value_percent": 7}, "PBEsol": {"overlap_of_the_atoms'_spins": 0.88, "shells_with_the_same_sign_of_a": "4 of 4", "same_strongest_shell": false, "mean_change_in_the_largest_principal_value_percent": 14}}, "host_crystal": {"space_group": "P6_3mc", "primitive_cell_Å": ["3.1839 0.0000 0.0000", "-1.5920 2.7574 0.0000", "0.0000 0.0000 5.1846"], "supercell_matrix": [[3, -1, 1], [-2, -3, 2], [1, -2, -2]], "nearest_image_Å": 12.6}, "run_times": ["a rough start in PBEsol or PBEsol+U, an HSE06 relaxation, and the couplings in HSE06 and then in the three other methods, and in PBEsol on a mesh, in VASP (155 atoms): 10,976 s on 32 vCPUs (AMD EPYC).", "a rough start in PBEsol or PBEsol+U and an HSE06 relaxation of the other state, in VASP (155 atoms): 1,571 s on 32 vCPUs (AMD EPYC)."]}